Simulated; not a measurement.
{"formula": "TiNb3S6", "space_group": "P6_322", "property": "surface energy and work function", "of": {"face": "(1 0 -1 0)", "termination": "half a plane of Nb2S4, with TiNb2S4 at 1.66 Å beneath it as cut"}, "method": {"name": "r²SCAN on a slab", "program": "dft", "known_error": "In our r²SCAN tests on four faces of Fe and Ni, work functions were 0.25 to 1.0 eV too low, and Fe's mean surface energy matched measurement; other magnets' are untested."}, "notes": ["The slab was started in the crystal's magnetic order, and no other was tried at the face.", "The surface stress is rough: in our test on one face of a metal, it went from 0.8 to 1.9 N/m with the mesh and the thickness.", "The moments are sizes, for each element's outermost atoms, however deep those lie. Each is within a sphere whose radius is about 0.4 of its atom's shortest bond, so a change in that bond at the face changes the value by that alone.", "The cut leaves half of one plane on each side, and a face that ends in a whole plane can have very different values.", "The cut breaks 13.8 Nb–S (2.48 to 2.49 Å) and 11.0 Nb–Nb (3.34 to 3.35 Å) bonds per nm², for the two new faces together.", "The slab is bare and stoichiometric. A learned potential (PET-OMat) chose its cut and starting positions, from which r²SCAN relaxed it. A reconstruction may have been missed, and no other thickness was tried.", "The remaining notes are on the crystal's structure and ground state.", "r²SCAN can give a metal moments that are too large, or that the real one lacks, and can choose the wrong order."], "caution": "The crystal's structure or ground state is in some doubt; see the notes after the results.", "values": {"surface_energy_J_per_m2": 1.49, "work_function_eV": 4.42, "tensile_surface_stress_averaged_over_directions_N_per_m": 1.3, "outer_atoms_move_out_from_slab_middle_A": {"S": {"least": -0.02, "greatest": 0.28}, "Nb": -0.39}, "moment_within_spheres_of_topmost_atoms_μB": {"Ti": 0.09}, "their_moment_within_spheres_in_the_crystal_μB": {"Ti": 0.78}}, "structure": {"cell": {"a": 5.794, "c": 12.528}, "sites": [["Ti", "2c", "1/3", "2/3", 0.25], ["Nb", "2a", 0, 0, 0], ["Nb", "4f", "1/3", "2/3", 0.5021], ["S", "12i", 0.0024, 0.334, 0.1255]], "relaxed_in": "r²SCAN", "starting_structure": "a calculated one from the Materials Project", "slab": {"atoms": 60, "thickness_A": 15.1, "surface_cell": {"a": 5.79, "b": 12.53, "gamma": 90.0}}}, "ground_state": {"method": "r²SCAN", "program": "dft", "energy_above_hull_meV_per_atom": 0, "magnetic_order": "ferromagnetic", "kind_of_order_is_decided_in_this_method": false}, "notes_on_the_results": {"notes": ["Another cut of this face gives 1.59 J/m².", "The remaining notes are on the crystal's structure and ground state.", "The magnetic order is undecided, since the lowest states are too close to rank with confidence.", "The ground state's bands, in r²SCAN, touch or overlap only slightly, and that functional can close a real gap."]}, "run_times": {"this_property": ["The learned potential PET-OMat, first guess at the structure, which DFT may not use (20 atoms): 8 s on 4 vCPUs (AMD EPYC).", "The learned potential PET-OMat, screening and relaxations of candidate slabs, 4 runs: from 49 s (at most 96 atoms, 1 face) to 6.2 min (at most 160 atoms, 5 faces) on 16 vCPUs, summing to 11 min.", "r²SCAN relaxation in a fixed cell, 5 runs (spin-polarised, cell with vacuum): from 4.6 min (40 atoms, 28 k-points, 5 steps) to 16 min (60 atoms, 21 k-points, 11 steps) on 16 vCPUs (AMD EPYC), summing to 49 min.", "r²SCAN single point, 8 runs (spin-polarised): from 4.6 min (20 atoms, 650 k-points) to 15 min (60 atoms, 40 k-points, cell with vacuum) on 16 vCPUs (AMD EPYC), summing to 69 min.", "Together these used 34 vCPU-hours.", "These runs were for 5 cuts of its faces together."]}}